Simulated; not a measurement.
{"material": "amorphous Zn₄₆Al₂₇Hf₁₅In₁₂ oxide", "family": "amorphous oxide semiconductors", "design": {"base": "Zn", "second": "In", "second_percent": 12, "third": "Al", "third_percent": 27, "fourth": "Hf", "fourth_percent": 15}, "nominal_atomic_percent": {"Al": 11.51, "Hf": 6.4, "In": 5.12, "O": 57.36, "Zn": 19.62}, "method": "One cell of this glass, which learned potentials quenched from the melt and DFT then relaxed. One cell's values scatter about the glass's. Springs kept the hot anions from pairing. So fast a quench leaves more disorder than a real glass has, and the composition may really crystallise or unmix. VASP then calculated the cells in r²SCAN+rVV10 at one k-point, without spin. A cell counts as relaxed if no force is over 0.15 eV/Å. A learned potential proposes how the ions follow a strain or a field, and directions in which it slides are pinned. That can leave one cell's modulus a fifth too high. The moduli are Voigt's averages, an upper bound. Neighbours are counted within 1.32 times the cation's usual distance to its three nearest anions, and their means are over the cations. The mean bond length averages each kind of bond's median. The formation energy is from the elements' crystals and molecules, whose runs had their own cutoff and k-meshes, with no correction. The electrons' responses are plain r²SCAN's. The spectrum is of independent electrons on a finer mesh, with the empty bands raised by HSE06's shift. Tauc's line is fitted where α is 30,000 to 200,000 per cm, and no gap is given where it ends well below the cells' lowest transitions. The index is at 633 nm, from ε∞ in a finite field, with that spectrum's dispersion.", "check_against_measurements": {"summary": "Against measurements on dense films and bulk glasses of oxides and oxynitrides, this method's mean error, and its root-mean-square error in a change, were: density 1% low and 5% (45 cases); Young's modulus 18% low and 21% (29 cases); index 1% high and 3% (34 cases); dielectric constant κ 3% low and 37% (76 cases); Tauc gap 13% low and 23% (31 cases, and 1 with no value). Over amorphous materials of all sorts, they were 1% high and 2% for 50 bond lengths, and 1% high and 13% for 53 coordination numbers. No formation energy or thermal conductivity was compared.", "properties": {"density": {"bar": "met", "least_change_taken_as_resolved": "12%"}, "Young's modulus": {"bar": "missed, with an error in a change of 21% (23% among films), against a bar of 11% and 64% for predicting no change", "least_change_taken_as_resolved": "26%"}, "refractive index": {"bar": "missed, with an error in a change of 4.1% among films, against a bar of 3.5% and 19% for predicting no change", "least_change_taken_as_resolved": "7%"}, "dielectric constant κ": {"bar": "missed, with an error in a change of 37% (45% among films), against a bar of 15% and 90% for predicting no change", "least_change_taken_as_resolved": "57%"}, "mean bond length": {"bar": "missed, with an error in a change of 2.7% among films, against a bar of 2% and 22% for predicting no change", "least_change_taken_as_resolved": "4%"}, "mean coordination number": {"bar": "missed, with an error in a change of 13% (15% among films), against a bar of 10% and 69% for predicting no change", "least_change_taken_as_resolved": "17%"}}}, "atoms_in_the_cell": {"Al": 11, "Hf": 6, "In": 5, "O": 55, "Zn": 19}, "density_g_per_cm3": 5.964, "youngs_modulus_gpa": 119.097, "mean_coordination": 4.805, "mean_bond_length_angstrom": 1.994, "formation_energy_ev_per_atom": -2.462, "bulk_modulus_gpa": 113.379, "shear_modulus_gpa": 44.945, "failures": [], "structure_from_the_learned_potential": {"cubic_cell_side_angstrom": 10.442, "positions_angstrom": {"Al": [[9.566, 3.783, 2.595], [6.028, 0.762, 1.571], [9.24, 9.601, 3.007], [8.131, 6.19, 7.778], [6.933, 7.97, 2.126], [6.637, 3.514, 2.544], [8.08, 2.772, 10.352], [1.517, 5.877, 1.568], [8.006, 9.364, 7.555], [10.109, 8.097, 6.477], [8.824, 0.232, 10.272]], "Hf": [[6.507, 0.71, 4.694], [4.848, 5.524, 7.237], [5.052, 10.117, 7.314], [0.555, 0.822, 7.756], [3.225, 0.407, 4.728], [3.121, 0.53, 10.037]], "In": [[2.314, 7.939, 5.579], [9.364, 7.824, 0.201], [2.401, 8.144, 9.023], [0.859, 3.052, 10.165], [5.584, 7.87, 9.755]], "O": [[9.302, 9.81, 1.256], [2.89, 9.023, 3.861], [0.309, 7.68, 4.915], [2.088, 1.863, 8.674], [6.377, 8.814, 8.12], [0.464, 7.519, 1.671], [4.416, 4.109, 8.77], [8.354, 0.064, 4.216], [4.571, 1.284, 8.488], [1.821, 1.573, 0.863], [4.69, 1.294, 5.764], [4.999, 4.0, 3.052], [3.209, 9.596, 6.529], [5.563, 7.415, 3.074], [4.148, 9.357, 9.186], [1.811, 6.492, 10.226], [9.483, 3.261, 0.885], [4.942, 0.316, 3.296], [10.237, 2.448, 3.53], [6.277, 5.791, 5.805], [6.88, 2.732, 5.376], [3.83, 6.592, 5.634], [6.531, 6.008, 8.52], [4.648, 1.63, 0.737], [2.315, 4.254, 0.925], [1.066, 7.481, 7.425], [7.169, 0.424, 6.892], [6.814, 3.755, 0.805], [3.916, 6.832, 8.403], [0.123, 5.186, 2.487], [5.758, 9.326, 5.43], [8.423, 8.019, 3.068], [6.816, 1.798, 2.804], [9.251, 6.333, 9.184], [8.457, 7.71, 6.888], [1.053, 4.578, 5.318], [4.866, 6.241, 0.525], [3.807, 4.008, 6.172], [8.751, 4.943, 6.726], [6.154, 9.4, 1.352], [1.416, 9.935, 9.13], [9.701, 2.127, 6.677], [8.016, 4.364, 3.259], [9.845, 9.82, 6.8], [1.56, 1.166, 5.854], [0.434, 10.124, 3.404], [7.384, 7.152, 0.635], [7.343, 3.117, 8.805], [2.684, 6.134, 2.91], [2.69, 2.003, 3.526], [7.394, 1.151, 0.293], [8.729, 9.32, 9.201], [9.751, 1.48, 9.39], [0.96, 4.17, 8.444], [3.009, 9.46, 1.065]], "Zn": [[4.522, 5.878, 2.424], [6.636, 5.409, 10.377], [5.032, 3.278, 4.94], [5.668, 7.472, 5.041], [1.406, 2.858, 4.739], [7.792, 2.308, 7.157], [4.365, 9.018, 2.45], [0.61, 5.967, 8.683], [9.839, 1.034, 5.026], [2.665, 5.287, 4.685], [5.549, 2.648, 9.51], [9.989, 6.786, 3.394], [0.945, 1.267, 2.468], [7.696, 4.589, 5.182], [3.43, 5.283, 9.971], [3.409, 2.831, 1.877], [10.41, 4.003, 6.796], [3.401, 2.762, 7.604], [1.611, 8.95, 2.281]]}}, "structure_relaxed_by_dft": {"cubic_cell_side_angstrom": 10.42, "positions_angstrom": {"Al": [[9.537, 3.775, 2.593], [6.012, 0.757, 1.57], [9.227, 9.562, 3.011], [8.091, 6.168, 7.739], [6.932, 7.943, 2.129], [6.621, 3.495, 2.524], [8.096, 2.742, 10.293], [1.517, 5.867, 1.569], [7.99, 9.346, 7.53], [10.081, 8.072, 6.453], [8.801, 0.214, 10.256]], "Hf": [[6.508, 0.718, 4.674], [4.82, 5.531, 7.22], [5.042, 10.112, 7.312], [0.542, 0.817, 7.753], [3.229, 0.408, 4.715], [3.124, 0.538, 10.024]], "In": [[2.316, 7.94, 5.584], [9.358, 7.79, 0.186], [2.386, 8.136, 9.042], [0.872, 3.059, 10.156], [5.571, 7.843, 9.736]], "O": [[9.263, 9.769, 1.263], [2.892, 9.005, 3.853], [0.318, 7.666, 4.897], [2.075, 1.852, 8.658], [6.367, 8.799, 8.107], [0.46, 7.498, 1.664], [4.395, 4.106, 8.727], [8.336, 0.037, 4.22], [4.559, 1.3, 8.481], [1.81, 1.557, 0.857], [4.685, 1.307, 5.762], [4.984, 3.973, 3.039], [3.188, 9.61, 6.53], [5.563, 7.384, 3.075], [4.147, 9.351, 9.164], [1.795, 6.465, 10.211], [9.464, 3.267, 0.882], [4.934, 0.337, 3.28], [10.196, 2.442, 3.538], [6.273, 5.782, 5.809], [6.861, 2.724, 5.355], [3.827, 6.595, 5.631], [6.5, 6.01, 8.499], [4.634, 1.629, 0.743], [2.32, 4.244, 0.933], [1.057, 7.485, 7.421], [7.149, 0.419, 6.872], [6.797, 3.716, 0.784], [3.897, 6.841, 8.389], [0.132, 5.161, 2.478], [5.707, 9.326, 5.41], [8.412, 7.979, 3.084], [6.83, 1.788, 2.789], [9.209, 6.302, 9.151], [8.427, 7.692, 6.862], [1.03, 4.604, 5.299], [4.874, 6.204, 0.513], [3.774, 4.019, 6.137], [8.741, 4.931, 6.695], [6.157, 9.379, 1.37], [1.386, 9.918, 9.137], [9.68, 2.113, 6.678], [7.984, 4.37, 3.234], [9.823, 9.799, 6.767], [1.542, 1.164, 5.835], [0.434, 10.106, 3.401], [7.383, 7.129, 0.636], [7.334, 3.143, 8.771], [2.686, 6.129, 2.905], [2.674, 2.005, 3.524], [7.367, 1.138, 0.276], [8.736, 9.296, 9.165], [9.696, 1.496, 9.387], [0.978, 4.157, 8.426], [3.015, 9.427, 1.052]], "Zn": [[4.521, 5.862, 2.412], [6.676, 5.381, 10.345], [5.008, 3.254, 4.938], [5.666, 7.466, 5.039], [1.39, 2.873, 4.737], [7.774, 2.307, 7.139], [4.365, 8.988, 2.459], [0.601, 5.952, 8.646], [9.851, 0.989, 5.027], [2.669, 5.275, 4.676], [5.544, 2.671, 9.496], [9.976, 6.75, 3.397], [0.938, 1.28, 2.467], [7.679, 4.58, 5.154], [3.424, 5.267, 9.95], [3.427, 2.84, 1.895], [10.39, 3.981, 6.787], [3.377, 2.762, 7.571], [1.61, 8.93, 2.275]]}}, "run_times": ["melt and quench on the learned potential PET-MAD-S 1.6 (with VASP's single points, to correct its pressure), 6 runs (96 to 99 atoms): 1,703 to 3,524 s each on 16 vCPUs (AMD EPYC, Intel Xeon).", "r²SCAN+rVV10 relaxation in VASP, 6 runs (96 to 99 atoms): 576 to 3,754 s each on 16 vCPUs (AMD EPYC, Intel Xeon).", "r²SCAN response to a field in VASP, 4 runs (96 to 99 atoms): 1,487 to 3,943 s each on 16 vCPUs (AMD EPYC).", "r²SCAN+rVV10 force constants in VASP, 4 runs (96 to 99 atoms): 1,239 to 6,516 s each on 16 vCPUs (AMD EPYC, Intel Xeon).", "r²SCAN+rVV10 elastic constants in VASP, 6 runs (96 to 99 atoms): 1,910 to 4,744 s each on 16 vCPUs (AMD EPYC, Intel Xeon).", "HSE06 levels in VASP, 4 runs (96 to 99 atoms): 142 to 299 s each on 16 vCPUs (AMD EPYC, Intel Xeon).", "r²SCAN optical spectrum in VASP, 4 runs (96 to 99 atoms): 1,187 to 1,824 s each on 16 vCPUs (AMD EPYC, Intel Xeon)."]}